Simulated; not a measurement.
{"formula": "CuGaTeS", "space_group": "Cc", "property": "point defect", "of": {"defect": "interstitial H"}, "method": {"name": "r²SCAN supercell at one k-point, searched from several starting structures in PBEsol, corrected for its size, and set against HSE06's band edges", "program": "VASP 6.6.1, with our DFT code for the band edges and the permittivity, and pydefect 0.10.1 for the correction", "known_error": "Hydrogen's levels were 0.07 eV from measured ones on average in eight semiconductors; formation energies were 0.5 eV off for Schottky and Frenkel pairs, nearly all in halides, and a like calculation of neutral oxygen vacancies was 0.8 eV off."}, "notes": ["Charges from +1 to −1 were calculated, in a supercell of 48 atoms whose images lie 10.6 Å apart. There, at one mean-value k-point, away from Γ, VASP relaxed twelve defect structures with PBEsol, and then, with r²SCAN, the best at each charge that the defect held. A relaxation stops, often at its first step in the second functional, once it is predicted to gain under 4 meV more in the first or 8 meV in the second, and that gain is counted. One that runs out of steps may have up to 50 meV left. The size correction (after Kumagai and Oba) uses a static permittivity of 11.8 to 12.9 by axis.", "H₂ is taken as no richer than at 1000 K and 1 bar, and all else is at 0 K. Steam and hydrogen's other gaseous compounds are counted only as solids at 0 K, so in a crystal that hydrogen reduces easily the true formation energy is higher.", "Only its likeliest places were calculated, so a lower one may have been missed. Only the nearest neighbours are listed, so longer bonds may be left out.", "The remaining notes are on the crystal's structure and ground state.", "r²SCAN puts Cu's and Ag's filled d levels too high, so such a compound's gap is typically 0.6 to 1.1 eV too narrow, and can close."], "values": {"host_band_gap_eV": 1.62, "stable_charges": [1, -1], "further_charges_may_be_stable": true, "transition_levels": [{"charges": "+1/-1", "above_valence_band_eV": 0.87, "below_conduction_band_eV": 0.76}], "formation_energy_with_fermi_level_at_valence_band_top_eV": {"+1": 1.11, "0": 2.08, "-1": 2.85}, "formation_energy_with_fermi_level_in_mid_gap_eV": 1.92, "growth_for_these_energies": {"favours_the_defect": "most", "chemical_potentials_from_elements_at_0_K_eV": {"H": -0.71}, "in_equilibrium_with": ["H₂ gas at 1000 K and 1 bar"]}, "capture_of_a_carrier": {"charge_before": 0, "captures": "electron", "zero_phonon_line_eV": 0.85, "relaxation_energy_eV": 0.27, "mean_phonon_energy_meV": 103, "huang_rhys_factor": null, "classical_barrier_to_nonradiative_capture_eV": 0.31, "emission_peak_if_radiative_eV": 0.58, "emission_width_at_300_K_eV": 0.4}}, "structure": {"cell": {"a": 8.021, "b": 8.025, "c": 6.854, "beta": 124.91}, "sites": [["Cu", "4a", 0, 0.1517, 0], ["Ga", "4a", 0.0433, 0.3916, 0.4996], ["Te", "4a", 0.1456, 0.1189, 0.7502], ["S", "4a", 0.1524, 0.3752, 0.2495]], "relaxed_in": "r²SCAN", "starting_structure": "a calculated one from the Open Quantum Materials Database"}, "ground_state": {"method": "r²SCAN", "program": "our DFT code", "energy_above_hull_meV_per_atom": 40, "magnetic_order": "none"}, "notes_on_the_results": {"notes": ["Aligned by the mean electrostatic potential, HSE06's valence-band top lies 0.53 eV below r²SCAN's, and its conduction-band bottom 0.17 eV above r²SCAN's, whose gap is 0.92 eV with the supercell's settings. These values leave out spin–orbit coupling, which narrows the ground state's gap by 0.03 eV. Unless it is said below, a deep level stays put while those edges move, so its depth changes by that edge's shift.", "The level (+1/−1) takes more than one electron at once, but there the charge 0 lies 0.10 eV higher, so near that a negative U isn't shown.", "At a charge of +1, it has 1 S at 1.39 Å, and one Cu atom has moved 0.8 Å away from it. At a charge of −1, it has 1 Ga at 1.64 Å and 1 Cu at 1.80 Å.", "At a charge of 0 the defect can capture an electron from the conduction-band bottom, which frees 0.85 eV. The atoms then move, by 2.6 amu^½ Å in mass-weighted distance, and give 0.27 eV to phonons, so the emission peaks at 0.58 eV. Of that relaxation, 0.05 eV is the correction for the cell's size, mostly for the ions' polarisation beyond it. The motion and its forces are only those within the cell. By the forces that set off that motion, the phonons' mean energy is 103 meV, and so the Huang–Rhys factor is 2.6. That makes the band 0.39 eV wide at half its height in the cold, and 0.40 eV at 300 K. The two states' parabolas cross 0.31 eV up, which is the classical barrier to capture without light. Any error in HSE06's gap passes into these energies. This capture is at the level (0/−1), 0.77 eV above the valence-band top and 0.85 eV below the conduction-band bottom. That isn't among the levels above, since the state at a charge of 0 misses being stable by 0.10 eV where it comes nearest. In that state, with one unpaired electron and 33% of the atoms' spin on one Cu, it has 1 Cu at 1.64 Å and 1 Ga at 1.81 Å. Stiff modes rule the phonons' mean energy, and far softer ones the atoms' motion, so that Huang–Rhys factor can't be trusted. In our tests in GaN, this method's emission peaks were 0.15 to 0.9 eV too low."]}, "run_times": {"this_property": ["Our DFT code, r²SCAN single point (8 atoms, 60 k-points): 13 s on 4 vCPUs (AMD EPYC).", "Our DFT code, HSE06 single point with band energies (8 atoms, 80 k-points, bands at 4 k-points): 2.7 min on 16 vCPUs (AMD EPYC).", "Our DFT code, r²SCAN single point with band energies (8 atoms, 5×5×5 k-mesh, bands at 4 k-points): 18 s on 4 vCPUs (AMD EPYC).", "Our DFT code, r²SCAN DFPT Γ-point phonons, permittivity and Born charges with their ground state (8 atoms, 128 k-points, further k-points of its own for the field's response): 3.0 min on 16 vCPUs (AMD EPYC).", "pydefect, finite-size charge corrections, 16 runs: 2 to 3 s each on 4 vCPUs (AMD EPYC), summing to 37 s.", "Its runs, timed or not, include those on the perfect crystal, and any on an element, but not those behind its hull of competing phases."]}}